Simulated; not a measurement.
{"formula": "TiRhPd2", "space_group": "P4/mmm", "property": "optical response and colour of a metal", "method": {"name": "r²SCAN", "program": "dft", "known_error": "In our tests on 21 metals, its reflectance near 633 nm missed the measured one by 4 percentage points in the median, but by 19 to 28 in copper, TiN and AuAl₂, and in an earlier test by 38 in VN."}, "notes": ["The spectrum is that of independent particles, without local fields or spin–orbit coupling. The free electrons' damping isn't calculated, but taken as 0.1 eV. The transitions between bands are smeared by 0.1 eV, and their lifetimes, which would smooth peaks and dips, are left out.", "A reflectance is a flat surface's at normal incidence, and the colour is that of its mirror reflection in daylight. They and ε are means over polarisations. The film is free-standing and has that mean ε, and the sunlight is AM1.5G. The sphere is far smaller than the wavelength, and a value for a range is a mean over photon energy. The dip is the lowest clear local minimum from 390 to 750 nm, and its place is only rough.", "The lowest plasmon is taken as the first energy at which ε₁ rises through zero with an ε₂ under 2, or under 5 if that zero is sharp. The strongest peak of energy loss can lie far higher. Over 8 eV ε₁ often grazes zero, so the plasmon can be many eV wide, and another zero could have counted. Its energy hasn't been tested against measurement."], "values": {"unscreened_plasma_energy_of_free_electrons_eV": 4.26, "least_unscreened_plasma_energy_over_polarisations_eV": 3.99, "polarisation_of_plasmon_and_onset": "along c", "lowest_plasmon_eV": 9.06, "interband_onset_eV": null, "reflectance_percent": {"450 nm": 63, "550 nm": 68, "633 nm": 65, "650 nm": 65}, "permittivity_at_633_nm": {"ε1": 7.7, "ε2": 48}, "dip_in_reflectance": {"wavelength_nm": 440, "reflectance_percent": 62}, "interband_ε2": {"0.5 eV": 20, "0.75 eV": 25, "1 eV": 28, "1.25 eV": 34, "1.5 eV": 54, "2 eV": 49, "3 eV": 26, "5 eV": 6.0}, "colour_CIELAB": {"L*": 86, "a*": -4, "b*": 3, "C*": 5}, "sunlight_absorbed_by_an_opaque_piece_percent": 36, "daylight_through_a_10_nm_film_percent": 8, "width_of_hyperbolic_range_eV": 0.0, "absorption_of_a_small_sphere_in_water_um2_per_um3": {"400 to 700 nm": 7.8, "700 to 1350 nm": 2.3}, "mean_interband_ε2_from_800_to_2500_nm": 32}, "structure": {"cell": {"a": 3.831, "c": 3.942}, "sites": [["Ti", "1a", 0, 0, 0], ["Rh", "1c", 0.5, 0.5, 0], ["Pd", "2e", 0, 0.5, 0.5]], "relaxed_in": "r²SCAN", "starting_structure": "a calculated one from the Alexandria database"}, "ground_state": {"method": "r²SCAN", "program": "dft", "energy_above_hull_meV_per_atom": 36, "magnetic_order": "none"}, "notes_on_the_results": {"notes": ["The free electrons' plasma energy is 4.26 eV (4.0 across c and 4.8 along c). The plasmon is given for light polarised along c, where the crystal conducts best. That polarisation's ε₁ first rises through zero at 0.69 eV, but with an ε₂ of 36 that is too damped to count as a plasmon. The lowest zero that is sharp, or has little loss, is the plasmon at 9.06 eV.", "Up to 8 eV, the mean ε₂ of the transitions between bands has a local peak of 55 at 1.6 eV. For light polarised along c, the ε₂ of the transitions between bands is already over 1 at 0.3 eV, the lowest energy that is looked at, so no onset is given. A clear window, in which it stays under 1 just above the plasmon, is looked for only where the plasmon lies under 5 eV.", "The absorption of a small sphere of it in water has no strong, clear peak between 0.5 and 5 eV, but rises to 80 μm² per μm³ by 5 eV. The sphere's plasmon needs ε₁ near −3.5 and a small ε₂.", "From 1.64 eV to 1.90 eV, ε₁ is negative for one polarisation and positive for another, and that is the widest of several such stretches. But to count as hyperbolic it has to be larger in size than ε₂ in both, and no such range is 0.05 eV wide. Within that stretch it comes nearest at 1.72 eV, where ε is 18 + 49i across c and −2.8 + 46i along c."]}, "run_times": {"this_property": ["r²SCAN single point with independent-particle optics (4 atoms, 1,008 k-points, 252-point k-mesh for the optics, 72 bands, k·p interpolation between the k-points): 40 s on 4 vCPUs (AMD EPYC)."]}}